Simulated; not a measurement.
{"formula": "ZrNi", "space_group": "Cmcm", "property": "orbital make-up of the electronic states", "method": {"name": "r²SCAN, with Löwdin's projections of the states", "program": "our DFT code", "known_error": "In our tests on 61 crystals, our DFT code and VASP agreed within 0.05 eV on a centre and 1 point on a share nine times in ten, but another choice of orbitals often changes a share by 10 to 60% of itself, and typically moves a centre by 0.1 eV, or by 0.3 for an early metal's d and 0.7 for a metal's p."}, "notes": ["Our DFT code projects the states on free atoms' orbitals, made orthogonal by Löwdin's method, and our own script averages over energy, so counts and shares are approximate.", "A shell's centre is the mean energy of the middle 80% of its filled states, over all its element's atoms, and its marks are the means around their 10% and 90% points. Its count includes its share of the bonds, so a formally empty shell has one too.", "Energies are from the Fermi level, and states are counted down to −12 eV, or −17 for Zr 4d. A shell may have gaps between its marks, so its centre is a mean and needn't be a level. Weight in a distant band can pull a mark far out, and the centre too.", "Densities of states are of both spins, and are converged to about 5%, except beside narrow peaks and in dips. Those at the Fermi level are averaged over about 0.1 eV, so beside a steep edge they take in its tail.", "The rest of the states lies in shells that aren't named, such as most elements' outer s, or in no orbital, as between the atoms. Most metals' empty p shells aren't projected on, so their neighbours' counts and shares take in part of that weight."], "structure": {"cell": {"a": 3.266, "b": 10.022, "c": 4.044}, "sites": [["Zr", "4c", 0, 0.1381, 0.25], ["Ni", "4c", 0, 0.4169, 0.25]], "relaxed_in": "r²SCAN", "starting_structure": "a measured one from the Crystallography Open Database"}, "values": {"filled_shells": {"Zr 4d": {"electrons_per_atom": 3.1, "centre_eV": -2.26, "lower_mark_eV": -4.1, "upper_mark_eV": -0.4}, "Ni 3d": {"electrons_per_atom": 8.8, "centre_eV": -2.42, "lower_mark_eV": -3.4, "upper_mark_eV": -1.5}}, "states_at_the_fermi_level_per_eV_per_atom": 0.49, "mean_states_per_eV_per_atom_in_ranges_from_the_fermi_level": {"−1.5 to 0 eV": 0.72, "−0.3 to 0 eV": 0.65, "0 to 0.3 eV": 0.55, "0 to 1.5 eV": 0.97}, "shares_at_the_fermi_level_percent": {"Zr 4d": 58, "Ni 3d": 20, "the rest": 22}, "states_at_the_fermi_level_per_eV_per_atom_of_its_element": {"Zr 4d": 0.56, "Ni 3d": 0.2}}, "ground_state": {"method": "r²SCAN", "program": "our DFT code", "energy_above_hull_meV_per_atom": 0, "magnetic_order": "none"}, "notes_on_the_results": {"notes": ["Within 1.5 eV of the Fermi level the density of states, per eV and atom and averaged over about 0.1 eV, is highest (1.42) at +0.55 eV. Within 1.5 eV of the Fermi level it is lowest (0.49) at the Fermi level."]}, "run_times": {"this_property": ["Our DFT code, r²SCAN single point with density of states (4 atoms, 1,089 k-points, 7,056-point k-mesh for the density of states): 16 s on 16 vCPUs (Intel Xeon)."]}}